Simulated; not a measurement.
{"formula": "SrCu2GeSe4", "space_group": "Ama2", "property": "doping limits", "method": {"name": "r²SCAN supercells of the charged native defects, at one k-point, corrected for their size, and set against HSE06's band edges", "program": "VASP 6.6.1, with our DFT code for the band edges and the permittivity, and pydefect 0.10.1 for the correction", "known_error": "Where two crystals' limits differed by 0.75 eV or more, the one with the lower value had reached the higher measured carrier density in 26 of 26 p-type pairs, mostly against three oxides, and 36 of 47 n-type ones, and in wide gaps the limits can be too hopeful by 0.7 eV or more."}, "notes": ["The limits are from vacancies of Sr, Cu, Ge and Se; interstitial Sr, Cu, Ge and Se; the antisites Se on Sr, Se on Cu, Se on Ge, Sr on Se, Sr on Cu, Cu on Se, Ge on Sr, Ge on Cu, Cu on Sr, Cu on Ge and Ge on Se. Net charges are in brackets, with any spin. With its electrons paired, each is taken at its usual charges, or, if it has none, at growing charges of both signs, up to one that is too great for it, and beyond 4 only as far as its ions' full charges lead. Unpaired electrons are tried where one of those states has a level for them. A listed state needn't be the defect's stable one anywhere in the gap, and at a high charge may include carriers that the host traps beside it. The supercell has 48 atoms, and its images lie 10.8 Å apart. There, at one mean-value k-point, away from Γ, VASP relaxed 113 defect structures with PBEsol, and then, with r²SCAN, each defect's best at each charge that it held. A relaxation stops, often at its first step in the second functional, once it is predicted to gain under 4 meV more in the first or 8 meV in the second, and that gain is counted. One that runs out of steps may have up to 50 meV left. The size correction (after Kumagai and Oba) uses a static permittivity of 11.5 to 12.7 by axis.", "A limit is the Fermi level at which the first of these native defects costs nothing, and says nothing of whether a dopant dissolves or is shallow.", "The remaining notes are on the crystal's structure and ground state.", "r²SCAN puts Cu's and Ag's filled d levels too high, so such a compound's gap is typically 0.6 to 1.1 eV too narrow, and can close."], "structure": {"cell": {"a": 10.763, "b": 10.816, "c": 6.57}, "sites": [["Sr", "4a", 0, 0, 0], ["Cu", "8c", 0.1301, 0.2189, 0.4054], ["Ge", "4b", 0.25, 0.3536, 0.903], ["Se", "4b", 0.25, 0.0522, 0.2451], ["Se", "4b", 0.25, 0.3934, 0.2587], ["Se", "8c", 0.0765, 0.2471, 0.7589]], "relaxed_in": "r²SCAN", "starting_structure": "a calculated one from the Materials Project"}, "values": {"host_band_gap_eV": 1.7, "p_type_limit_above_valence_band_eV": -0.03, "n_type_limit_below_conduction_band_eV": 0.87, "growth_for_these_limits": "the only one that competing phases leave"}, "ground_state": {"method": "r²SCAN", "program": "our DFT code", "energy_above_hull_meV_per_atom": 12, "magnetic_order": "none"}, "notes_on_the_results": {"notes": ["Aligned by the mean electrostatic potential, HSE06's valence-band top lies 0.62 eV below r²SCAN's, and its conduction-band bottom 0.15 eV above r²SCAN's, whose gap is 0.92 eV with the supercell's settings. The chemical potentials are bounded by the crystal's competing phases, calculated in our DFT code with r²SCAN at 0 K. Any lower form of its own formula is ignored. These energies put the crystal 12 meV per atom above its competing phases of other formulas, which is within the functional's error, so it is taken as level with them, which narrows the chemical potentials' range or fixes them.", "p-type limit: −0.03 eV, counted from the valence-band top into the gap, and so inside the band. Only with the Fermi level there would interstitial Cu (+) cost nothing. By HSE06's edges that is too near the edge to tell whether p-type doping is hindered. This is with chemical potentials, counted from the elements at 0 K, of −4.20 eV for Sr, −0.09 eV for Cu, 0.00 eV for Ge and −0.55 eV for Se, in equilibrium with elemental Ge, solid SrSe from the Materials Project, solid Cu₅Ge₂Se₇ (structure by analogy) and solid Sr₂Ge₂Se₅ from the Materials Project. The limit depends on how stable solid Cu₅Ge₂Se₇ really is, for which only a predicted structure was used.", "In that growth, with the Fermi level at the valence-band top, the formation energies, in the order in which the donors would pin it, are 0.03 eV for interstitial Cu (+), 0.77 eV for Ge on Cu (3+), 0.78 eV for interstitial Ge (2+), 0.48 eV for Ge on Cu (+), 0.97 eV for interstitial Sr (2+), 1.38 eV for the Se vacancy (2+), 2.50 eV for Sr on Se (2+), 1.29 eV for Sr on Cu (+), 1.43 eV for interstitial Ge (+, spin 1/2), 5.82 eV for Sr on Se (4+), 1.54 eV for Cu on Se (+), 1.69 eV for Se on Cu (+), 1.81 eV for the Se vacancy (+, spin 1/2), 3.02 eV for Se on Ge (+, spin 1/2) and 3.37 eV for Sr on Se (+, spin 1/2). Where a defect costs more at a greater charge, by these energies it never takes that charge with the Fermi level in the gap. Interstitial Cu (+) has 4 Se at 2.40 to 2.79 Å and 2 Cu at 2.49 Å.", "n-type limit: 0.87 eV, counted from the conduction-band bottom into the gap. With the Fermi level there, the Cu vacancy (−) costs nothing. This is in the same growth. The limit depends on how stable solid Cu₅Ge₂Se₇ really is, for which only a predicted structure was used.", "In that growth, with the Fermi level at the conduction-band bottom, the formation energies, in the order in which the acceptors would pin it, are −0.87 eV for the Cu vacancy (−), −0.92 eV for the Sr vacancy (2−), −0.09 eV for Cu on Ge (3−), −0.04 eV for Cu on Ge (2−, spin 1/2), 0.02 eV for Cu on Sr (−), 0.38 eV for interstitial Se (2−), 0.83 eV for interstitial Se (3−, spin 1/2), 1.15 eV for the Ge vacancy (4−), 1.00 eV for the Ge vacancy (3−, spin 1/2), 0.79 eV for Ge on Se (2−), 1.26 eV for Cu on Se (3−), 0.95 eV for the Se vacancy (2−), 1.98 eV for Se on Sr (4−), 0.53 eV for the Sr vacancy (−, spin 1/2), 0.68 eV for interstitial Se (−, spin 1/2), 1.37 eV for Se on Sr (2−), 4.12 eV for Sr on Se (4−), 3.44 eV for Sr on Se (3−, spin 1/2), 1.24 eV for Ge on Se (−, spin 1/2), 3.40 eV for Sr on Se (2−), 1.85 eV for Se on Sr (−, spin 1/2), 1.95 eV for Cu on Se (−) and 3.68 eV for Sr on Se (−, spin 1/2). Where a defect costs more at a greater charge, by these energies it never takes that charge with the Fermi level in the gap. For a lower form of Sr on Se (2−) and a lower form of Sr on Se (4−) there is only a rough estimate from PBEsol, by which each would pin the Fermi level later. Around the Cu vacancy (−), its 4 nearest Se (at first 2.41 to 2.48 Å away) move by under 0.05 Å on average, and its nearest Cu (at first 2.58 Å away) moves about 0.1 Å inwards.", "Interstitial Ge (4+), interstitial Ge (3+), Se on Sr (2+), Se on Sr (+), Se on Cu (3+), Se on Cu (2+), Se on Ge (2+), Sr on Se (3+), Cu on Se (3+), Cu on Se (2+), Ge on Sr (2+), Ge on Sr (+) and Ge on Cu (2+) are left out, since each doesn't hold that charge here, and takes electrons from the valence band or from distant atoms. The Se vacancy (−) and Se on Sr (3−) are left out, since each doesn't hold that charge here, and gives electrons to the conduction band or to distant atoms. Whether a defect holds a charge was tested only in PBEsol or r²SCAN, so a state that is left out might be held with the Fermi level between r²SCAN's band edge and HSE06's. The p-type limit lies beyond r²SCAN's own band edge, so such a state could pin the Fermi level sooner. A hole or an electron in a wide orbital that is made of a band's own states is taken to move with that band's edge from r²SCAN to HSE06. The formation energies above include that change, which is 0.62 eV for Se on Ge (+, spin 1/2), 1.25 eV for Sr on Se (4+) and 0.62 eV for the Sr vacancy (−, spin 1/2)."]}, "run_times": {"this_property": ["Our DFT code, r²SCAN single point (16 atoms, 32 k-points): 11 s on 4 vCPUs (Intel Xeon 6975P-C).", "Our DFT code, HSE06 single point with band energies (16 atoms, 63 k-points, bands at 3 k-points): 6.8 min on 16 vCPUs (Intel Xeon).", "Our DFT code, r²SCAN single point with band energies (16 atoms, 63 k-points, bands at 4 k-points): 29 s on 4 vCPUs (Intel Xeon).", "Our DFT code, r²SCAN DFPT Γ-point phonons, permittivity and Born charges with their ground state (16 atoms, 75 k-points, 320-point k-mesh for the density and further k-points of its own for the field's response): 8.2 min on 16 vCPUs (AMD EPYC).", "pydefect, finite-size charge corrections, 152 runs: 2 to 4 s each on 4 vCPUs (Intel Xeon), summing to 5.9 min.", "Its runs, timed or not, include those on the perfect crystal, and any on an element, but not those behind its hull of competing phases."]}}